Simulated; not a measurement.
{"formula": "FeNb4S8", "space_group": "C2/m", "property": "one free layer's structure and bands, and the energy to peel it off the crystal", "method": {"name": "r²SCAN+rVV10", "program": "dft", "known_error": "Layers with moments or a Hubbard U are all but untested against measurement, and in our tests of r²SCAN+rVV10 on others its exfoliation energies lay within the wide scatter of measurements for three crystals and 35% under the one measurement for a fourth, and of gapless layers only graphene has been compared, whose work function it put 0.3 eV too low."}, "notes": ["The layer's values leave out spin–orbit coupling.", "The free layer keeps the order of spins that it has within the crystal, and no other was tried.", "r²SCAN can give a metal moments that the real one lacks, so the layer's may be false, and so may the bands that it has with them.", "The crystal's spins or orbitals distort it. The bulk structure given here averages that out, but the layer keeps it, and its strain and contacts are counted from the distorted crystal.", "The shortest contact between the crystal's layers is S–S.", "The layer was relaxed with about 14 Å of vacuum between its images, keeping its symmetry, and wasn't tested for distortions or unstable vibrations. Its cell is converged to about 0.3% by its stress, with any steps made between relaxations in fixed cells.", "The space group and the ground state are the bulk crystal's, as are the sizes of the errors in the later notes, though their warnings about the method hold for the layer too.", "The remaining notes are on the crystal's structure and ground state.", "Without a U, r²SCAN+rVV10 can turn an insulating sulfide or selenide with moments into a metal, as r²SCAN did GaV₄S₈ in our tests, though most such metals had no gap in HSE06 either.", "r²SCAN+rVV10 can give a metal moments that are too large, or that the real one lacks, and can choose the wrong order."], "caution": "The crystal's structure or ground state is in some doubt; see the notes after the results.", "structure": {"free_layer": {"layer_group_in_its_standard_setting": "p2/m11", "cell": {"a": 6.679, "b": 6.679, "gamma": 119.96}, "columns": ["element", "x", "y", "height_Å", "moment_within_its_sphere_μB"], "atoms": [["Fe", 0.0, 0.0, 0.0, 3.06], ["Fe", 0.5, 0.5, 0.0, -3.06], ["Nb", 0.0018, 0.9982, -3.047, -0.02], ["Nb", 0.5018, 0.4982, -3.047, 0.02], ["Nb", 0.4934, 0.0066, -3.018, 0.0], ["Nb", 0.9934, 0.5066, -3.018, 0.0], ["Nb", 0.0066, 0.4934, 3.018, 0.0], ["Nb", 0.5066, 0.9934, 3.018, 0.0], ["Nb", 0.4982, 0.5018, 3.047, 0.02], ["Nb", 0.9982, 0.0018, 3.047, -0.02], ["S", 0.1649, 0.8351, -4.595, -0.02], ["S", 0.6649, 0.3351, -4.595, 0.02], ["S", 0.1628, 0.3372, -4.559, 0.0], ["S", 0.6628, 0.8372, -4.559, 0.0], ["S", 0.1638, 0.3362, -1.474, 0.0], ["S", 0.6638, 0.8362, -1.474, 0.0], ["S", 0.166, 0.834, -1.434, 0.03], ["S", 0.666, 0.334, -1.434, -0.03], ["S", 0.334, 0.666, 1.434, -0.03], ["S", 0.834, 0.166, 1.434, 0.03], ["S", 0.3362, 0.1638, 1.474, 0.0], ["S", 0.8362, 0.6638, 1.474, 0.0], ["S", 0.3372, 0.1628, 4.559, 0.0], ["S", 0.8372, 0.6628, 4.559, 0.0], ["S", 0.3351, 0.6649, 4.595, 0.02], ["S", 0.8351, 0.1649, 4.595, -0.02]], "relaxed_in": "r²SCAN+rVV10"}, "bulk_crystal": {"cell": {"a": 24.831, "b": 3.342, "c": 5.783, "beta": 103.78}, "sites": [["Fe", "2a", 0, 0, 0], ["Nb", "4i", 0.1268, 0, 0.1324], ["Nb", "4i", 0.3745, 0, 0.3846], ["S", "4i", 0.0597, 0, 0.392], ["S", "4i", 0.1907, 0, 0.5247], ["S", "4i", 0.3107, 0, 0.981], ["S", "4i", 0.4387, 0, 0.1098]], "relaxed_in": "r²SCAN+rVV10", "starting_structure": "a calculated one from the Materials Project"}}, "values": {"exfoliation_energy_meV_per_Å2": 27.1, "exfoliation_energy_meV_per_atom": 40, "layer_band_gap_eV": 0.0, "layer_states_at_fermi_level_per_eV_per_atom": 0.37, "layer_work_function_eV": 6.18, "layer_magnetic_order": "antiferromagnetic", "layer_thickness_between_outermost_nuclei_Å": 9.19, "layer_strain_when_freed_percent": {"least": -0.1, "greatest": 0.1}, "layer_spacing_in_the_crystal_Å": 12.06, "shortest_contact_between_layers_Å": 3.45}, "ground_state": {"method": "r²SCAN+rVV10", "program": "dft", "energy_above_hull_meV_per_atom": 29, "magnetic_order": "antiferromagnetic"}, "notes_on_the_results": {"notes": ["The cell given is the layer's magnetic one, with 2 times the area of its chemical cell.", "The remaining notes are on the crystal's structure and ground state.", "The crystal lies 29 meV per atom above another structure of this formula, one from the Materials Project in space group P6_3/mmc.", "In its magnetic order, a distortion shifts atoms by up to 0.01 Å, which is averaged out in the structure that is given."]}, "run_times": {"this_property": ["r²SCAN+rVV10 single point, 11 runs (26 atoms, spin-polarised): from 52 s (81 k-points, cell with vacuum) to 12 min (486 k-points) on 16 vCPUs, summing to 59 min.", "r²SCAN+rVV10 relaxation in a fixed cell, 3 runs (26 atoms, 81 k-points, spin-polarised, cell with vacuum): from 48 s (4 steps) to 2.9 min (5 steps) on 16 vCPUs, summing to 5.6 min.", "r²SCAN+rVV10 single point with band energies (26 atoms, 81 k-points, bands at 73 k-points, spin-polarised, cell with vacuum): 76 s on 16 vCPUs (AMD EPYC).", "Together these used 17 vCPU-hours."]}}